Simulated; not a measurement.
{"formula": "Ti2Cr3Co", "space_group": "R-3m", "property": "magnetic ground state among collinear orders", "method": {"name": "r²SCAN", "program": "dft", "known_error": "On metals of V to Ni other than oxides and halides in our tests, it told rightly whether a magnet has a net moment or is an antiferromagnet in 82 of 96, made strong magnets' net moments 14% too large on average, and gave moments to 13 of 22 that have no magnetic order. Its competing phases and elements may have used any of our builds. Put on one zero, their energies agreed within 0.13 meV per atom in nine of ten, but about one magnetic run in fifty ended in another state."}, "notes": ["The moments are spins alone, and a site's is that within a sphere whose radius is about 0.4 of its atom's shortest bond.", "The polarisation is averaged over about 0.1 eV.", "Moments that are too large can reverse the polarisation's sign, as they do in iron.", "r²SCAN puts the magnetic metals Cr, Fe and Co too low in energy beside many of their compounds, so one that has been made can seem unstable, most of all where that element is among its competing phases.", "In our tests r²SCAN made most magnetic metals' net moments too large, a few by over half. A weak moment can be several times too large, and even a large one may not be real."], "caution": "Some of these results are doubtful; see the notes after them.", "structure": {"cell": {"a": 4.787, "c": 12.087}, "sites": [["Ti", "6c", 0, 0, 0.374], ["Cr", "9d", 0.5, 0, 0.5], ["Co", "3a", 0, 0, 0]], "relaxed_in": "r²SCAN", "starting_structure": "a calculated one from the Alexandria database"}, "values": {"magnetic_order": "ferrimagnetic", "kind_of_order_is_decided_in_this_method": true, "net_moment_μB_per_formula_unit": 1.84, "magnetisation_T": 0.27, "site_moments_μB": {"Ti": -0.27, "Cr": [1.38, -1.34], "Co": 1.13}, "spin_polarisation_at_fermi_level_percent": 6, "list_of_orders": [{"order": "the ground state's order (spins opposed in 2/3 of the Cr–Cr pairs at 2.38 Å, 1/3 of the Co–Cr pairs at 2.43 Å and 2/3 of the Cr–Cr pairs at 4.12 Å)", "energy_meV_per_magnetic_atom": -2.6}, {"order": "parallel spins (0.7 μB on Cr and 1.4 μB on Co)", "energy_meV_per_magnetic_atom": 0}, {"order": "spins opposed in none of the Cr–Cr pairs at 2.38 Å, none of the Co–Cr pairs at 2.43 Å and all of the Cr–Cr pairs at 4.12 Å (0.5 μB on only 2/3 of the Cr)", "energy_meV_per_magnetic_atom": 6.7}]}, "ground_state": {"method": "r²SCAN", "program": "dft", "energy_above_hull_meV_per_atom": 163}, "notes_on_the_results": {"notes": ["By their coarse meshes of k-points, the list's energies can be several meV off.", "Spins are opposed in 2/3 of the Cr–Cr pairs at 2.39 Å and in 1/3 of the Co–Cr pairs at 2.44 Å.", "This is the lowest state found from 16 collinear starts. The list's distances and energies, per Cr or Co atom, are from rougher runs with fewer k-points, on the structure relaxed from parallel spins. With the two compared states relaxed and with the full k-points, this state lies 11.2 meV per Cr or Co atom below parallel spins. The list leaves out further states, from +12.1 up.", "In its magnetic order, a distortion strains the crystal by up to 2.6% and shifts atoms by up to 0.02 Å, which is averaged out in the structure that is given."]}}